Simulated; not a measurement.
{"formula": "LaSc2Ga4", "space_group": "Immm", "property": "optical response and colour of a metal", "method": {"name": "r²SCAN", "program": "dft", "known_error": "In our tests on 21 metals, its reflectance near 633 nm missed the measured one by 4 percentage points in the median, but by 19 to 28 in copper, TiN and AuAl₂, and in an earlier test by 38 in VN."}, "notes": ["The spectrum is that of independent particles, without local fields or spin–orbit coupling. The free electrons' damping isn't calculated, but taken as 0.1 eV. The transitions between bands are smeared by 0.1 eV, and their lifetimes, which would smooth peaks and dips, are left out.", "A reflectance is a flat surface's at normal incidence, and the colour is that of its mirror reflection in daylight. They and ε are means over polarisations. The film is free-standing and has that mean ε, and the sunlight is AM1.5G. The sphere is far smaller than the wavelength, and a value for a range is a mean over photon energy.", "r²SCAN misplaces the f levels of La, so the transitions from or to them are unreliable.", "The lowest plasmon is taken as the first energy at which ε₁ rises through zero with an ε₂ under 2, or under 5 if that zero is sharp. The strongest peak of energy loss can lie far higher. Over 8 eV ε₁ often grazes zero, so the plasmon can be many eV wide, and another zero could have counted. Its energy hasn't been tested against measurement."], "values": {"unscreened_plasma_energy_of_free_electrons_eV": 2.94, "least_unscreened_plasma_energy_over_polarisations_eV": 2.02, "polarisation_of_plasmon_and_onset": "along a", "lowest_plasmon_eV": 13.65, "interband_onset_eV": null, "reflectance_percent": {"450 nm": 42, "550 nm": 46, "633 nm": 49, "650 nm": 50}, "permittivity_at_633_nm": {"ε1": 0.78, "ε2": 15}, "interband_ε2": {"0.5 eV": 34, "0.75 eV": 24, "1 eV": 25, "1.25 eV": 26, "1.5 eV": 25, "2 eV": 14, "3 eV": 13, "5 eV": 11}, "colour_CIELAB": {"L*": 73, "a*": 1, "b*": 4, "C*": 4}, "sunlight_absorbed_by_an_opaque_piece_percent": 49, "daylight_through_a_10_nm_film_percent": 31, "width_of_hyperbolic_range_eV": 0.0, "absorption_of_a_small_sphere_in_water_um2_per_um3": {"400 to 700 nm": 16, "700 to 1350 nm": 5.6}, "mean_interband_ε2_from_800_to_2500_nm": 26}, "structure": {"cell": {"a": 4.088, "b": 4.226, "c": 17.629}, "sites": [["La", "2a", 0, 0, 0], ["Sc", "4j", 0.5, 0, 0.1858], ["Ga", "4i", 0, 0, 0.4274], ["Ga", "4j", 0.5, 0, 0.3455]], "relaxed_in": "r²SCAN", "starting_structure": "a calculated one from the Alexandria database"}, "ground_state": {"method": "r²SCAN", "program": "dft", "energy_above_hull_meV_per_atom": 44, "magnetic_order": "none"}, "notes_on_the_results": {"notes": ["The free electrons' plasma energy is 2.94 eV (3.6 along a, 3.0 along b and 2.0 along c). The plasmon is given for light polarised along a, where the crystal conducts best. That polarisation's ε₁ first rises through zero at 0.68 eV, but with an ε₂ of 26 that is too damped to count as a plasmon. The lowest zero that is sharp, or has little loss, is the plasmon at 13.65 eV.", "Up to 8 eV, the mean ε₂ of the transitions between bands has a local peak of 13 at 5.2 eV. For light polarised along a, the ε₂ of the transitions between bands is already over 1 at 0.3 eV, the lowest energy that is looked at, so no onset is given. A clear window, in which it stays under 1 just above the plasmon, is looked for only where the plasmon lies under 5 eV.", "At 633 nm, by axis, ε is 0.07 + 14i along a, 6.8 + 14i along b and −4.5 + 17i along c. Depending on the polarisation, it reflects 47% along a, 42% along b and 57% along c, a contrast of 14 points by the unrounded values.", "The absorption of a small sphere of it in water has no strong, clear peak between 0.5 and 5 eV, but rises to 43 μm² per μm³ by 5 eV. The sphere's plasmon needs ε₁ near −3.5 and a small ε₂.", "From 1.45 eV to 2.27 eV, ε₁ is negative for one polarisation and positive for another, and that is the widest of several such stretches. But to count as hyperbolic it has to be larger in size than ε₂ in both, and no such range is 0.05 eV wide. Within that stretch it comes nearest at 1.92 eV, where ε is −0.80 + 14i along a, 7.0 + 14i along b and −5.4 + 19i along c."]}, "run_times": {"this_property": ["r²SCAN single point with independent-particle optics (7 atoms, 432 k-points, 108-point k-mesh for the optics, 110 bands, k·p interpolation between the k-points): 63 s on 4 vCPUs (AMD EPYC)."]}}